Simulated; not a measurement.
{"formula": "CaC2", "space_group": "Immm", "property": "large polarons", "method": {"name": "r²SCAN, by Fröhlich's model and Feynman's solution of it, from the band masses, the Born charges and the vibrations at Γ", "program": "dft", "known_error": "In our tests on six simple semiconductors and halides, the electrons' coupling lay within 20% of the value that follows from measurements in five (listed by Devreese, arXiv:cond-mat/0004497) and was half of it in CuCl (whose measured phonon we took from memory), and holes, edges of d or f bands and compounds of Pb, Bi or Po weren't tested."}, "notes": ["Masses are in electron masses, at the polar phonons' energy from each band edge, and α is the Fröhlich coupling. The model leaves out short-range forces, which can trap a carrier whatever its α.", "Here k is in the reciprocal vectors of the cell that is given.", "The remaining notes are on the crystal's structure and ground state.", "The gap in r²SCAN is typically 20 to 30% too narrow, by our tests."], "structure": {"cell": {"a": 3.779, "b": 4.87, "c": 5.33}, "sites": [["Ca", "2a", 0, 0, 0], ["C", "4h", 0, 0.1282, 0.5]], "relaxed_in": "r²SCAN", "starting_structure": "a calculated one from the Materials Project"}, "values": {"electron_frohlich_coupling": 2.17, "electron_polaron_binding_meV": 114, "electron_polaron_mass_m_e": 1.0, "hole_frohlich_coupling": 3.13, "hole_polaron_binding_meV": 167, "hole_polaron_mass_m_e": 2.6, "mean_longitudinal_polar_phonon_meV": 51}, "ground_state": {"method": "r²SCAN", "program": "dft", "energy_above_hull_meV_per_atom": 97, "magnetic_order": "none"}, "notes_on_the_results": {"notes": ["ε∞ is 3.65 and ε₀ is 8.84, and 1/ε∞ − 1/ε₀, as a mean over directions, is 0.162. The longitudinal polar modes that screen most lie at about 51 meV.", "Electrons, at Γ: the conductivity mass is 0.63, and α uses ⟨√m⟩² = 0.67. Summed over the polar modes, α is 2.17, and with a mean phonon of 51 meV the length √(ħ/2mω) is 10.6 Å. The polaron is bound by 114 meV, and its mass is 1.0. By direction and band, the masses run from about 0.40 to 1.3 or more, so one mass stands for them only roughly.", "Holes, at a point near k = (0, 0.54, 0): the conductivity mass is 1.1, and α uses ⟨√m⟩² = 1.4. Summed over the polar modes, α is 3.13, and with a mean phonon of 51 meV the length √(ħ/2mω) is 7.4 Å. The polaron is bound by 167 meV, and its mass is 2.6. With the band's anisotropy, the coupling is taken to add to the polaron's mass as α = 3.75 would in a round band. By direction and band, the masses run from about 0.54 to 3.3 or more, so one mass stands for them only roughly.", "The remaining notes are on the crystal's structure and ground state.", "Another structure of this formula, one from the Materials Project in space group C2/c, lies 7 meV per atom below the crystal."]}, "run_times": {"this_property": ["r²SCAN DFPT Γ-point phonons, permittivity and Born charges with their ground state (3 atoms, 7×7×7 k-mesh, further k-points of its own for the field's response): 21 s on 4 vCPUs (Intel Xeon).", "r²SCAN single point with band energies, 2 runs (3 atoms, 192 k-points): 4 s (bands at 56 k-points) and 4 s (bands at 98 k-points) on 4 vCPUs (Intel Xeon).", "Together these used 1.9 vCPU-minutes."]}}